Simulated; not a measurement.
{"formula": "Sr3Rh4As4", "space_group": "Pmmm", "property": "orbital make-up of the electronic states", "method": {"name": "r²SCAN, with Löwdin's projections of the states", "program": "our DFT code", "known_error": "In our tests on 61 crystals, our DFT code and VASP agreed within 0.05 eV on a centre and 1 point on a share nine times in ten, but another choice of orbitals often changes a share by 10 to 60% of itself, and typically moves a centre by 0.1 eV, or by 0.3 for an early metal's d and 0.7 for a metal's p."}, "notes": ["Our DFT code projects the states on free atoms' orbitals, made orthogonal by Löwdin's method, and our own script averages over energy, so counts and shares are approximate.", "A shell's centre is the mean energy of the middle 80% of its filled states, over all its element's atoms, and its marks are the means around their 10% and 90% points. Its count includes its share of the bonds, so a formally empty shell has one too.", "Energies are from the Fermi level, and states are counted down to −12 eV, or −17 for As 4s and As 4p. A shell may have gaps between its marks, so its centre is a mean and needn't be a level. Weight in a distant band can pull a mark far out, and the centre too.", "Densities of states are of both spins, and are converged to about 5%, except beside narrow peaks and in dips. Those at the Fermi level are averaged over about 0.1 eV, so beside a steep edge they take in its tail.", "The rest of the states lies in shells that aren't named, such as most elements' outer s, or in no orbital, as between the atoms. Most metals' empty p shells aren't projected on, so their neighbours' counts and shares take in part of that weight.", "The empty d shell of Sr is projected on for the shares, and not for the counts.", "The d shell of Sr is wide enough to take in part of the neighbours' states, so its weight at the Fermi level can be too high."], "structure": {"cell": {"a": 4.188, "b": 4.305, "c": 12.649}, "sites": [["Sr", "1a", 0, 0, 0], ["Sr", "2s", 0.5, 0, 0.2994], ["Rh", "1c", 0, 0, 0.5], ["Rh", "1h", 0.5, 0.5, 0.5], ["Rh", "2r", 0, 0.5, 0.1925], ["As", "2r", 0, 0.5, 0.3853], ["As", "2t", 0.5, 0.5, 0.1047]], "relaxed_in": "r²SCAN", "starting_structure": "a calculated one from the Open Quantum Materials Database"}, "values": {"filled_shells": {"Rh 4d": {"electrons_per_atom": 8.5, "centre_eV": -2.23, "lower_mark_eV": -4.4, "upper_mark_eV": -0.8}, "As 4s": {"electrons_per_atom": 1.7, "centre_eV": -11.39, "lower_mark_eV": -12.5, "upper_mark_eV": -7.1}, "As 4p": {"electrons_per_atom": 3.8, "centre_eV": -3.52, "lower_mark_eV": -5.4, "upper_mark_eV": -0.7}}, "states_at_the_fermi_level_per_eV_per_atom": 0.45, "mean_states_per_eV_per_atom_in_ranges_from_the_fermi_level": {"−1.5 to 0 eV": 0.82, "−0.3 to 0 eV": 0.51, "0 to 0.3 eV": 0.5, "0 to 1.5 eV": 0.39}, "shares_at_the_fermi_level_percent": {"Rh 4d": 45, "As 4p": 33, "Sr 4d": 15, "As 4s": 1, "the rest": 6}, "states_at_the_fermi_level_per_eV_per_atom_of_its_element": {"Sr 4d": 0.24, "Rh 4d": 0.57, "As 4s": 0.015, "As 4p": 0.41}}, "ground_state": {"method": "r²SCAN", "program": "our DFT code", "energy_above_hull_meV_per_atom": 56, "magnetic_order": "none"}, "notes_on_the_results": {"notes": ["Within 1.5 eV of the Fermi level the density of states, per eV and atom and averaged over about 0.1 eV, is highest (1.28) at −1.35 eV. Within 1.5 eV of the Fermi level it is lowest (0.26) at +1.10 eV."]}, "run_times": {"this_property": ["Our DFT code, r²SCAN single point with density of states, 2 runs (11 atoms, 216 k-points, 1,440-point k-mesh for the density of states): 35 to 37 s each on 16 vCPUs (AMD EPYC).", "Of these, the runs added for the analysis of the shells (methods run: r²SCAN) used 9.3 vCPU-minutes.", "Of these, the runs added for the analysis of the Fermi level (methods run: r²SCAN) used 9.9 vCPU-minutes.", "A calculation may also rest on runs that weren't added for it."]}}